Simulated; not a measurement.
{"formula": "TlRe3Se4Cl2", "space_group": "P-1", "property": "self-trapping of a carrier as a small polaron", "of": {"carrier": "hole"}, "method": {"name": "r²SCAN+rVV10 supercell at one k-point, searched from several distortions in PBEsol, with the carrier's self-interaction avoided by taking its energy from an orbital of the distorted, neutral cell and its forces from a run with a twentieth of it, and corrected for the cell's size", "program": "VASP 6.6.1, with our DFT code for the permittivities, and pydefect 0.10.1 for the correction", "known_error": "In 34 cases in oxides and halides, of which only three were free holes, it agreed with measurement on whether a carrier traps itself."}, "notes": ["The remaining notes are on the crystal's structure and ground state.", "The gap in r²SCAN+rVV10 is typically 20 to 30% too narrow, by our tests."], "caution": "Some of these results are doubtful; see the notes after them.", "values": {"trapping_energy_eV": null}, "structure": {"cell": {"a": 6.592, "b": 8.764, "c": 8.842, "alpha": 84.94, "beta": 82.5, "gamma": 68.87}, "sites": [["Tl", "2i", 0.2012, 0.1311, 0.4672], ["Re", "2i", 0.2757, 0.4204, 0.0244], ["Re", "2i", 0.3221, 0.6839, 0.1047], ["Re", "2i", 0.4068, 0.6032, 0.8158], ["Se", "2i", 0.0209, 0.7152, 0.942], ["Se", "2i", 0.2002, 0.4967, 0.3006], ["Se", "2i", 0.3628, 0.3423, 0.7505], ["Se", "2i", 0.4557, 0.8555, 0.8978], ["Cl", "2i", 0.0848, 0.9218, 0.2414], ["Cl", "2i", 0.2872, 0.7412, 0.5758]], "relaxed_in": "r²SCAN+rVV10", "starting_structure": "a calculated one from the Materials Project"}, "ground_state": {"method": "r²SCAN+rVV10", "program": "our DFT code", "energy_above_hull_meV_per_atom": 0, "magnetic_order": "none"}, "notes_on_the_results": {"notes": ["The supercell has 60 atoms, and its images lie 11.7 Å apart. In that cell, at one mean-value k-point, away from Γ, VASP relaxed seven starting distortions with PBEsol, and then with r²SCAN+rVV10 the lowest that stayed localised and the likeliest that didn't. In r²SCAN+rVV10, at that k-point, the undistorted cell's highest filled orbital is 68% on Re and 30% on Se, counting only what lies within spheres about the atoms. The hole's level is the energy of the highest filled orbital of the distorted, neutral cell.", "The numbers below aren't settled, and the hole may not be trapped at all, since it is spread over many atoms, and bound only by the correction for the cell's size.", "A localised hole gains only 0.02 eV over a free one at the valence-band top, which is too little to tell whether it traps itself. Its level lies 0.26 eV above that edge, and the distortion costs 0.24 eV of that. In this small cell the hole is on the verge of spreading out, so these numbers are for the lowest-energy structure in which it stayed localised. The true polaron may be a little wider, with a slightly different energy, and its level's depth is less certain than usual.", "16% of its orbital is on one Re, with 34% in all on three more Re nearby. The first Re's bond to Cl, of 2.43 Å, shortens by 0.01 Å, its 4 bonds to Se, of 2.53 Å, shorten by between 0.00 and 0.04 Å, and its 4 bonds to Re, of 2.61 to 2.65 Å, lengthen by 0.02 Å.", "These energies already include pydefect's correction for the cell's small size, mostly for the ions' polarisation beyond it. It lowers the hole's energy by 0.08 eV and deepens its level by 0.17 eV, but those parts depend on the supercell, and only the totals belong to the crystal. The correction uses a high-frequency permittivity of 6.4 to 9.2 by axis, and a static permittivity of 10.9 to 14.0 by axis.", "Other starting structures left the hole on and around one Re (one with 4 Re and 5 Se neighbours), 0.10 eV higher (too little to tell which is truly lower). A lower state may have been missed, since the starting structures covered none of the four sites of Se. Spin–orbit coupling is left out, which on Re and Se could change the trapping energy by a tenth of an eV or more.", "Hopping barrier: not settled, since hops are searched for in PBEsol, which doesn't hold the hole in this state."]}, "run_times": {"this_property": ["Our DFT code, r²SCAN single point (20 atoms, 24 k-points): 24 s on 4 vCPUs (AMD EPYC).", "Our DFT code, r²SCAN single point (20 atoms, 90 k-points): 25 s on 16 vCPUs (AMD EPYC).", "Our DFT code, r²SCAN single point with band energies, 3 runs (20 atoms, 24 k-points): from 10 s (bands at 15 k-points) to 29 s (bands at 118 k-points) on 16 vCPUs, summing to 65 s.", "Our DFT code, r²SCAN DFPT Γ-point phonons, permittivity and Born charges with their ground state (20 atoms, 36 k-points, further k-points of its own for the field's response): 8 s on one H100 GPU.", "pydefect, finite-size charge corrections, 3 runs: 2 to 3 s each on 4 vCPUs (AMD EPYC), summing to 7 s."]}}